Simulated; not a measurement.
{"formula": "Nb5Cu", "space_group": "Cmmm", "property": "optical response and colour of a metal", "method": {"name": "r²SCAN", "program": "dft", "known_error": "In our tests on 21 metals, its reflectance near 633 nm missed the measured one by 4 percentage points in the median, but by 19 to 28 in copper, TiN and AuAl₂, and in an earlier test by 38 in VN."}, "notes": ["The spectrum is that of independent particles, without local fields or spin–orbit coupling. The free electrons' damping isn't calculated, but taken as 0.1 eV. The transitions between bands are smeared by 0.1 eV, and their lifetimes, which would smooth peaks and dips, are left out.", "A reflectance is a flat surface's at normal incidence, and the colour is that of its mirror reflection in daylight. They and ε are means over polarisations. The film is free-standing and has that mean ε, and the sunlight is AM1.5G. The sphere is far smaller than the wavelength, and a value for a range is a mean over photon energy.", "The lowest plasmon is taken as the first energy at which ε₁ rises through zero with an ε₂ under 2, or under 5 if that zero is sharp. The strongest peak of energy loss can lie far higher. Over 8 eV ε₁ often grazes zero, so the plasmon can be many eV wide, and another zero could have counted. Its energy hasn't been tested against measurement."], "caution": "The crystal's structure or ground state is in some doubt; see the notes after the results.", "structure": {"cell": {"a": 4.527, "b": 13.37, "c": 3.373}, "sites": [["Nb", "2a", 0, 0, 0], ["Nb", "4i", 0, 0.3346, 0], ["Nb", "4j", 0, 0.1614, 0.5], ["Cu", "2c", 0.5, 0, 0.5]], "relaxed_in": "r²SCAN", "starting_structure": "a calculated one from the Alexandria database"}, "values": {"unscreened_plasma_energy_of_free_electrons_eV": 5.28, "least_unscreened_plasma_energy_over_polarisations_eV": 4.92, "polarisation_of_plasmon_and_onset": "along c", "lowest_plasmon_eV": 14.32, "interband_onset_eV": null, "reflectance_percent": {"450 nm": 57, "550 nm": 62, "633 nm": 67, "650 nm": 68}, "permittivity_at_633_nm": {"ε1": -11, "ε2": 27}, "interband_ε2": {"0.5 eV": 117, "0.75 eV": 76, "1 eV": 62, "1.25 eV": 45, "1.5 eV": 37, "2 eV": 26, "3 eV": 18, "5 eV": 14}, "plasmonic_quality_−ε1/ε2_at_633_nm": 0.41, "colour_CIELAB": {"L*": 83, "a*": 1, "b*": 5, "C*": 5}, "sunlight_absorbed_by_an_opaque_piece_percent": 32, "daylight_through_a_10_nm_film_percent": 17, "width_of_hyperbolic_range_eV": 0.0, "absorption_of_a_small_sphere_in_water_um2_per_um3": {"400 to 700 nm": 12, "700 to 1350 nm": 3.1}, "mean_interband_ε2_from_800_to_2500_nm": 63}, "ground_state": {"method": "r²SCAN", "program": "dft", "energy_above_hull_meV_per_atom": 71, "magnetic_order": "none"}, "notes_on_the_results": {"notes": ["The free electrons' plasma energy is 5.28 eV (5.0 along a, 4.9 along b and 5.8 along c). The plasmon is given for light polarised along c, where the crystal conducts best. With the transitions between bands, the lowest plasmon lies at 14.32 eV, where that polarisation's ε₁ rises through zero and ε₂, with the free electrons' part, is 1.7.", "For light polarised along c, the ε₂ of the transitions between bands is already over 1 at 0.3 eV, the lowest energy that is looked at, so no onset is given. A clear window, in which it stays under 1 just above the plasmon, is looked for only where the plasmon lies under 5 eV.", "At 633 nm, depending on the polarisation, it reflects 64% along a, 66% along b and 69% along c, a contrast of 5 points.", "The absorption of a small sphere of it in water has no strong, clear peak between 0.5 and 5 eV, but rises to 35 μm² per μm³ by 5 eV. The sphere's plasmon needs ε₁ near −3.5 and a small ε₂.", "The remaining notes are on the crystal's structure and ground state.", "Another structure of this formula, one from Alexandria in space group P4/mmm, lies 21 meV per atom below the crystal."]}, "run_times": {"this_property": ["r²SCAN single point with independent-particle optics (6 atoms, 560 k-points, 140-point k-mesh for the optics, 100 bands, k·p interpolation between the k-points): 61 s on 4 vCPUs (Intel Xeon)."]}}